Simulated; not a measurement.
{"formula": "Cd2SnGeP4", "space_group": "I-4", "property": "point defect", "of": {"defect": "Ge vacancy"}, "method": {"name": "HSE06 supercell at one k-point, with the atoms held where r²SCAN left them after a search in PBEsol, and corrected for its size", "program": "VASP 6.6.1, with our DFT code for the band gap and the permittivities, and pydefect 0.10.1 for the correction", "known_error": "This sort of defect wasn't checked systematically, but donors' levels deeper than 0.1 eV were 0.3 eV from measured ones on average, and anion vacancies' 0.5 eV."}, "notes": ["At a charge of −2 or above, the vacancy's holes can bond the anions around it in many ways. So further starting structures brought those anions together, or moved one towards the empty site. The most promising new structures, if any, were also relaxed in r²SCAN, and count where it finds them clearly lower. A still lower one isn't ruled out."], "caution": "Some of these results are doubtful; see the notes after them.", "values": {"host_band_gap_eV": 1.4, "stable_charges": [2, 0], "further_charges_may_be_stable": true, "transition_levels": [{"charges": "+2/0", "above_valence_band_eV": 0.32, "below_conduction_band_eV": 1.08}]}, "structure": {"cell": {"a": 5.845, "c": 11.227}, "sites": [["Cd", "2a", 0, 0, 0], ["Cd", "2c", 0, 0.5, 0.25], ["Sn", "2b", 0, 0, 0.5], ["Ge", "2d", 0, 0.5, 0.75], ["P", "8g", 0.2293, 0.2649, 0.6309]], "relaxed_in": "r²SCAN", "starting_structure": "a calculated one from the Open Quantum Materials Database"}, "ground_state": {"method": "r²SCAN", "program": "our DFT code", "energy_above_hull_meV_per_atom": 4, "magnetic_order": "none"}, "notes_on_the_results": {"notes": ["Charges from +2 to −4 were calculated, in a supercell of 48 atoms whose images lie 10.8 Å apart. There, at one mean-value k-point, away from Γ, VASP relaxed 43 defect structures with PBEsol, and then, with r²SCAN, the best at each charge that the defect held. A relaxation stops, often at its first step in the second functional, once it is predicted to gain under 4 meV more in the first or 8 meV in the second, and that gain is counted. One that runs out of steps may have up to 50 meV left. The size correction (after Kumagai and Oba) uses a static permittivity of 13.4.", "VASP then ran HSE06 on five of the defect's structures and on the perfect cell, with the atoms held. Those are the states that were stable in r²SCAN or might become so, and the hybrid hasn't tested any other charge. The valence-band top is the perfect cell's highest level, moved by r²SCAN's step from its k-point to the true top, and the gap of 1.4 eV is HSE06's by our DFT code. These values leave out spin–orbit coupling, which hardly changes the ground state's gap.", "As the Fermi level rises through the gap, the defect's charge goes from +2 to 0. (+2/0) lies 0.32 eV above the valence-band top and 1.08 eV below the conduction-band bottom. It takes more than one electron at once, but there the charge +1 lies 0.02 eV higher, so near that a negative U isn't shown. No negative state was found to be stable in the gap (though the crossing (0/−1) lies only 0.27 eV inside the conduction band).", "Counting from the valence-band top, the study from r²SCAN's energies, in the same gap, has (+2/0) at 0.26 eV.", "At a charge of 0, one P atom nearby moves 2.3 Å, into the empty site, and then has 3 P at 2.21 to 2.24 Å. At a charge of +2, one P atom nearby moves 2.2 Å, into the empty site, and then has 3 P at 2.21 to 2.24 Å.", "At a charge of 0 and +2 it has in effect become P on Ge's site beside a vacancy of P. No barrier to that change was calculated, so a plain vacancy may persist, with other levels. Only the nearest neighbours are listed, so longer bonds may be left out.", "The remaining notes are on the crystal's structure and ground state.", "At its size, the gap in r²SCAN is typically 20 to 40% too narrow, by our tests, and can be under half the real one."]}, "run_times": {"this_property": ["Our DFT code, r²SCAN single point (8 atoms, 4×4×4 k-mesh): 6 s on 4 vCPUs (Intel Xeon 6975P-C).", "Our DFT code, HSE06 single point with band energies (8 atoms, 75 k-points, bands at 3 k-points): 63 s on 16 vCPUs (AMD EPYC).", "Our DFT code, r²SCAN single point with band energies (8 atoms, 5×5×5 k-mesh, bands at 4 k-points): 11 s on 4 vCPUs (AMD EPYC).", "Our DFT code, r²SCAN DFPT Γ-point phonons, permittivity and Born charges with their ground state (8 atoms, 128 k-points, further k-points of its own for the field's response): 97 s on 16 vCPUs (AMD EPYC).", "pydefect, finite-size charge corrections, 45 runs: 2 to 3 s each on 4 vCPUs, summing to 98 s.", "Its runs, timed or not, include those on the perfect crystal, and the semilocal search for the defect's structures."]}}